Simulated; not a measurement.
{"formula": "Sr4N2S", "space_group": "Cmcm", "property": "electric field gradients and quadrupole couplings", "method": {"name": "r²SCAN", "program": "dft", "known_error": "In our tests on 74 crystals, 83 quadrupole couplings of various elements lay typically 10% from the measured ones, and within 25% four times in five, though small ones can be far off."}, "notes": ["The gradients are for atoms at rest. Vzz is the tensor's principal value of largest size. A coupling is the size of eQVzz/h, for the isotope's tabulated quadrupole moment Q (Stone, IAEA, INDC(NDS)-0833, 2021). A site's number counts its element's sites in the structure's order."], "values": {"sites": {"Sr1": {"Vzz_1e21_V_per_m2": 16.3, "asymmetry": 0.01, "isotope": "87Sr", "quadrupole_coupling_size_MHz": 120, "highest_NQR_line_MHz": 20.0}, "Sr2": {"Vzz_1e21_V_per_m2": -13.3, "asymmetry": 0.71, "isotope": "87Sr", "quadrupole_coupling_size_MHz": 98.1, "highest_NQR_line_MHz": 15.7}, "Sr3": {"Vzz_1e21_V_per_m2": 6.9, "asymmetry": 0.31, "isotope": "87Sr", "quadrupole_coupling_size_MHz": 50.9, "highest_NQR_line_MHz": 8.41}, "N": {"Vzz_1e21_V_per_m2": -0.95, "asymmetry": 0.47, "Vzz_axis": "at 22° to its shortest bond (to Sr)", "isotope": "14N", "quadrupole_coupling_size_MHz": 0.472, "highest_NQR_line_MHz": 0.409}, "S": {"Vzz_1e21_V_per_m2": -2.66, "asymmetry": 0.67, "isotope": "33S", "quadrupole_coupling_size_MHz": 4.47, "highest_NQR_line_MHz": 2.4}}}, "structure": {"cell": {"a": 3.93, "b": 12.969, "c": 12.75}, "sites": [["Sr", "4a", 0, 0, 0], ["Sr", "4c", 0, 0.4435, 0.25], ["Sr", "8f", 0, 0.2666, 0.6059], ["N", "8f", 0, 0.3625, 0.0683], ["S", "4c", 0, 0.1082, 0.25]], "relaxed_in": "r²SCAN", "starting_structure": "a calculated one from the Alexandria database"}, "ground_state": {"method": "r²SCAN", "program": "dft", "energy_above_hull_meV_per_atom": 28, "magnetic_order": "none"}, "notes_on_the_results": {"notes": ["By Löwdin's projections, N's p orbital along the axis of Vzz holds 1.42 electrons, and the two across it 1.40 each on average. These counts move charge from anions to cations, so they compare only between sites with like neighbours, and to about 0.03 electron. In our tests an imbalance of under 0.2 electron followed the gradient poorly.", "The remaining notes are on the crystal's structure and ground state.", "At its size, the gap in r²SCAN is typically 20 to 40% too narrow, by our tests, and can be under half the real one."]}, "run_times": {"this_property": ["r²SCAN single point with electric field gradients (14 atoms, 180 k-points): 18 s on 4 vCPUs (AMD EPYC).", "r²SCAN single point (14 atoms, 180 k-points): 27 s on 4 vCPUs (AMD EPYC).", "Together these used 3.0 vCPU-minutes."]}}